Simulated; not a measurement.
{"formula": "NdRh2P2", "space_group": "P4/nmm", "property": "relaxed structure and formation energy", "method": {"name": "r²SCAN", "program": "our DFT code", "known_error": "On compounds of trivalent lanthanides with 4f in the core in our tests, it missed measured volumes by 1.5% and five formation enthalpies by 0.1 eV per atom on average. Its competing phases and elements may have used any of our builds. Put on one zero, their energies agreed within 0.13 meV per atom in nine of ten, but about one magnetic run in fifty ended in another state."}, "notes": ["A learned potential took the relaxation's first steps, and DFT finished it. No distortion of lower symmetry was looked for, except any that an order of spins or orbitals brings, so the crystal may be unstable against one.", "The hull is built from a list of measured and predicted phases of these elements, in the same method. Most of those were relaxed by a learned potential and then loosely by DFT, which in a few left the potential's cell as it was.", "The states at the Fermi level are averaged over about 0.1 eV.", "A label such as Rh1 counts that element's sites, in the structure's order.", "The formation energy is relative to double hcp Nd, fcc Rh and black P (measured enthalpies usually start from red P or else from white P, which lies higher).", "Nd is calculated as trivalent, with its 4f electrons held in the core, so their moment and levels are left out. Its PAW file is pslibrary's, regenerated with an added f projector that was set by agreement with VASP.", "Holding 4f in the core leaves false steps in formation energy from one lanthanide to the next. The energy above the hull mostly cancels these steps. A frozen 4f shell overstates the lanthanides' contraction."], "caution": "Some of these results are doubtful; see the notes after them.", "structure": {"origin_choice": 2, "cell": {"a": 4.158, "c": 9.539}, "sites": [["Nd", "2c", 0.25, 0.25, 0.2582], ["Rh", "2a", 0.75, 0.25, 0], ["Rh", "2c", 0.25, 0.25, 0.6108], ["P", "2b", 0.75, 0.25, 0.5], ["P", "2c", 0.25, 0.25, 0.862]], "relaxed_in": "r²SCAN", "before_relaxation": {"source": "a calculated one from the Materials Project", "space_group": "P4/nmm", "origin_choice": 2, "cell": {"a": 4.156, "c": 9.551}, "sites": [["Nd", "2c", 0.25, 0.25, 0.2576], ["Rh", "2a", 0.75, 0.25, 0], ["Rh", "2c", 0.25, 0.25, 0.6112], ["P", "2b", 0.75, 0.25, 0.5], ["P", "2c", 0.25, 0.25, 0.8616]]}}, "values": {"formation_energy_eV_per_atom": -1.215, "energy_above_hull_meV_per_atom": 8, "band_gap_eV": 0.0, "states_at_fermi_level_per_eV_per_atom": 0.45, "unenhanced_sommerfeld_coefficient_mJ_per_K2_per_mol_of_atoms": 1.07, "density_g_per_cm3": 8.3, "volume_Å3_per_atom": 16.49, "magnetic_order_without_4f_moments": "none", "dimensions_of_bonding": 3, "is_polar": false, "nearest_neighbours_Å": {"Rh–P": 2.33, "Nd–P": 3.11}, "neighbours": {"Nd": "8 P (4 at 3.11 and 4 at 3.16 Å) and 9 Rh (4 at 3.19, 4 at 3.22 and 1 at 3.36 Å) [1 more P at 3.78 Å]", "Rh1": "4 P at 2.46 Å, 4 Rh at 2.94 Å and 4 Nd at 3.22 Å [RhP₄ tetrahedron, angles 107 to 115°]", "Rh2": "5 P (4 at 2.33 and 1 at 2.40 Å) and 5 Nd (4 at 3.19 and 1 at 3.36 Å) [distorted RhP₅ square pyramid]", "P1": "4 Rh at 2.33 Å and 4 Nd at 3.11 Å", "P2": "5 Rh (1 at 2.40 and 4 at 2.46 Å) and 4 Nd at 3.16 Å"}, "lowest_mixture_of_other_formulas": [{"formula": "Rh2P", "space_group": "Fm-3m", "share_of_atoms": 0.6, "formation_energy_eV_per_atom": -0.844, "structure_is_from": "the Materials Project"}, {"formula": "NdP", "space_group": "Fm-3m", "share_of_atoms": 0.4, "formation_energy_eV_per_atom": -1.793, "structure_is_from": "the Materials Project"}], "energy_above_that_mixture_meV_per_atom": 8}, "notes_on_the_results": {"notes": ["Through its 8 P, Nd shares faces with 4 Nd and 5 Rh, edges with 4 Nd and 4 Rh, and corners with 4 Nd and 12 Rh. Through its 4 P, Rh1 shares edges with 4 Nd and 4 Rh, and corners with 8 Nd and 8 Rh (Rh–P–Rh 115 to 122°). Through its 5 P, Rh2 shares faces with 5 Nd, edges with 4 Rh, and corners with 4 Nd and 8 Rh (Rh–P–Rh 122 to 126°).", "Learned potentials relaxed some other structures of this formula and put them higher, and DFT didn't calculate them, so one may still be lower. The nearest is in space group I4/mmm, and is estimated to lie about 35 meV per atom higher.", "The relaxed crystal is itself among the listed phases, one from the Materials Project, and the Materials Project or the COD lists a sample in its space group.", "No lower state came from starting with parallel or opposed spins."]}, "run_times": {"relaxation_and_ground_state": ["Our DFT code, r²SCAN single point, 10 runs: from 8 s (10 atoms, 196 k-points, light settings) to 38 s (20 atoms, 98 k-points, spin-polarised, light settings) on 4 vCPUs (AMD EPYC), summing to 3.0 min.", "Our DFT code, r²SCAN single point, 2 runs (20 atoms, spin-polarised, light settings): 14 s (108 k-points) and 23 s (100 k-points) on 16 vCPUs (AMD EPYC).", "Our DFT code, r²SCAN relaxation (10 atoms, 256 k-points, 6 steps): 13 s on 16 vCPUs (AMD EPYC).", "Our DFT code, r²SCAN single point with band energies (10 atoms, 256 k-points, bands at 144 k-points): 10 s on 16 vCPUs (AMD EPYC).", "Together these used 28 vCPU-minutes."]}}